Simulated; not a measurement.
{"formula": "BaAl2Si2", "space_group": "Cmcm", "property": "orbital make-up of the electronic states", "method": {"name": "r²SCAN, with Löwdin's projections of the states", "program": "our DFT code", "known_error": "In our tests on 61 crystals, our DFT code and VASP agreed within 0.05 eV on a centre and 1 point on a share nine times in ten, but another choice of orbitals often changes a share by 10 to 60% of itself, and typically moves a centre by 0.1 eV, or by 0.3 for an early metal's d and 0.7 for a metal's p."}, "notes": ["Our DFT code projects the states on free atoms' orbitals, made orthogonal by Löwdin's method, and our own script averages over energy, so counts and shares are approximate.", "A shell's centre is the mean energy of the middle 80% of its filled states, over all its element's atoms, and its marks are the means around their 10% and 90% points. Its count includes its share of the bonds, so a formally empty shell has one too.", "Energies are from the Fermi level, and states are counted down to −17 eV. A shell may have gaps between its marks, so its centre is a mean and needn't be a level. Weight in a distant band can pull a mark far out, and the centre too.", "Densities of states are of both spins, and are converged to about 5%, except beside narrow peaks and in dips. Those at the Fermi level are averaged over about 0.1 eV, so beside a steep edge they take in its tail.", "The rest of the states lies in shells that aren't named, such as most elements' outer s, or in no orbital, as between the atoms. Most metals' empty p shells aren't projected on, so their neighbours' counts and shares take in part of that weight.", "The empty d shell of Ba is projected on for the shares, and not for the counts.", "The d shell of Ba is wide enough to take in part of the neighbours' states, so its weight at the Fermi level can be too high.", "These states are calculated without spin–orbit coupling, which would split Ba 5p.", "The remaining notes are on the crystal's structure and ground state.", "A real form can lie above another if it is made at high pressure or temperature. DFT can also misrank two forms, as r²SCAN puts rutile above anatase, and hcp Co above bcc."], "values": {"filled_shells": {"Ba 5p": {"electrons_per_atom": 5.9, "centre_eV": -14.22, "lower_mark_eV": -14.4, "upper_mark_eV": -13.2}, "Al 3p": {"electrons_per_atom": 2.2, "centre_eV": -3.56, "lower_mark_eV": -9.2, "upper_mark_eV": -1.1}, "Si 3p": {"electrons_per_atom": 3.2, "centre_eV": -3.29, "lower_mark_eV": -7.2, "upper_mark_eV": -1.2}}, "states_at_the_fermi_level_per_eV_per_atom": 0.15, "mean_states_per_eV_per_atom_in_ranges_from_the_fermi_level": {"−1.5 to 0 eV": 0.26, "−0.3 to 0 eV": 0.13, "0 to 0.3 eV": 0.16, "0 to 1.5 eV": 0.47}, "shares_at_the_fermi_level_percent": {"Al 3p": 35, "Si 3p": 28, "Ba 5d": 18, "the rest": 19}, "states_at_the_fermi_level_per_eV_per_atom_of_its_element": {"Ba 5d": 0.14, "Al 3p": 0.13, "Si 3p": 0.11}}, "structure": {"cell": {"a": 4.323, "b": 10.796, "c": 10.269}, "sites": [["Ba", "4c", 0, 0.0854, 0.25], ["Al", "8f", 0, 0.3783, 0.0338], ["Si", "8f", 0, 0.2005, 0.6331]], "relaxed_in": "r²SCAN", "starting_structure": "a calculated one from the Materials Project"}, "ground_state": {"method": "r²SCAN", "program": "our DFT code", "energy_above_hull_meV_per_atom": 64, "magnetic_order": "none"}, "notes_on_the_results": {"notes": ["Within 1.5 eV of the Fermi level the density of states, per eV and atom and averaged over about 0.1 eV, is highest (0.76) at the upper end of that range. Within 1.5 eV of the Fermi level it is lowest (0.13) at −0.15 eV.", "The remaining notes are on the crystal's structure and ground state.", "The crystal lies 64 meV per atom above another structure of this formula, a measured one (COD 4308097) in space group Pnma."]}, "run_times": {"this_property": ["Our DFT code, r²SCAN single point with density of states, 2 runs (10 atoms, 324 k-points, 1,792-point k-mesh for the density of states): 20 to 24 s each on 16 vCPUs (AMD EPYC).", "Of these, the runs added for the analysis of the shells (methods run: r²SCAN) used 5.3 vCPU-minutes.", "Of these, the runs added for the analysis of the Fermi level (methods run: r²SCAN) used 6.4 vCPU-minutes.", "A calculation may also rest on runs that weren't added for it."]}}